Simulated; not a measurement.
{"formula": "La3Ni4P4", "space_group": "Immm", "property": "optical response and colour of a metal", "method": {"name": "r²SCAN", "program": "dft", "known_error": "In our tests on 21 metals, its reflectance near 633 nm missed the measured one by 4 percentage points in the median, but by 19 to 28 in copper, TiN and AuAl₂, and in an earlier test by 38 in VN."}, "notes": ["The spectrum is that of independent particles, without local fields or spin–orbit coupling. The free electrons' damping isn't calculated, but taken as 0.1 eV. The transitions between bands are smeared by 0.1 eV, and their lifetimes, which would smooth peaks and dips, are left out.", "A reflectance is a flat surface's at normal incidence, and the colour is that of its mirror reflection in daylight. They and ε are means over polarisations. The film is free-standing and has that mean ε, and the sunlight is AM1.5G. The sphere is far smaller than the wavelength, and a value for a range is a mean over photon energy.", "r²SCAN misplaces the f levels of La, so the transitions from or to them are unreliable.", "The lowest plasmon is taken as the first energy at which ε₁ rises through zero with an ε₂ under 2, or under 5 if that zero is sharp. The strongest peak of energy loss can lie far higher. Over 8 eV ε₁ often grazes zero, so the plasmon can be many eV wide, and another zero could have counted. Its energy hasn't been tested against measurement."], "structure": {"cell": {"a": 3.988, "b": 4.126, "c": 23.135}, "sites": [["La", "2a", 0, 0, 0], ["La", "4j", 0.5, 0, 0.1511], ["Ni", "4i", 0, 0, 0.2492], ["Ni", "4j", 0.5, 0, 0.4033], ["P", "4i", 0, 0, 0.4473], ["P", "4j", 0.5, 0, 0.3024]], "relaxed_in": "r²SCAN", "starting_structure": "a calculated one from the Alexandria database"}, "values": {"unscreened_plasma_energy_of_free_electrons_eV": 2.4, "least_unscreened_plasma_energy_over_polarisations_eV": 1.28, "polarisation_of_plasmon_and_onset": "along b", "lowest_plasmon_eV": 15.81, "interband_onset_eV": null, "reflectance_percent": {"450 nm": 40, "550 nm": 43, "633 nm": 43, "650 nm": 45}, "permittivity_at_633_nm": {"ε1": 3.3, "ε2": 13}, "interband_ε2": {"0.5 eV": 47, "0.75 eV": 32, "1 eV": 25, "1.25 eV": 17, "1.5 eV": 20, "2 eV": 13, "3 eV": 10, "5 eV": 8.0}, "colour_CIELAB": {"L*": 72, "a*": -2, "b*": 3, "C*": 4}, "sunlight_absorbed_by_an_opaque_piece_percent": 52, "daylight_through_a_10_nm_film_percent": 33, "width_of_hyperbolic_range_eV": 0.02, "absorption_of_a_small_sphere_in_water_um2_per_um3": {"400 to 700 nm": 16, "700 to 1350 nm": 6.3}, "mean_interband_ε2_from_800_to_2500_nm": 27}, "ground_state": {"method": "r²SCAN", "program": "dft", "energy_above_hull_meV_per_atom": 35, "magnetic_order": "none"}, "notes_on_the_results": {"notes": ["The free electrons' plasma energy is 2.40 eV (2.8 along a, 2.8 along b and 1.3 along c). The plasmon is given for light polarised along b, where the crystal conducts best. That polarisation's ε₁ first rises through zero at 0.66 eV, but with an ε₂ of 16 that is too damped to count as a plasmon. The lowest zero that is sharp, or has little loss, is the plasmon at 15.81 eV.", "For light polarised along b, the ε₂ of the transitions between bands is already over 1 at 0.3 eV, the lowest energy that is looked at, so no onset is given. A clear window, in which it stays under 1 just above the plasmon, is looked for only where the plasmon lies under 5 eV.", "At 633 nm, depending on the polarisation, it reflects 42% along a, 39% along b and 49% along c, a contrast of 9 points by the unrounded values.", "The absorption of a small sphere of it in water has no strong, clear peak between 0.5 and 5 eV, but rises to 45 μm² per μm³ by 5 eV. The sphere's plasmon needs ε₁ near −3.5 and a small ε₂.", "From 5.92 eV to 6.62 eV, ε₁ is negative for one polarisation and positive for another, and that is the widest of several such stretches. But to count as hyperbolic it has to be larger in size than ε₂ in both, and no such range is 0.05 eV wide. Within that stretch it comes nearest at 6.27 eV, where ε is 1.1 + 8.8i along a, 1.6 + 9.8i along b and −1.4 + 9.0i along c."]}, "run_times": {"this_property": ["r²SCAN single point with independent-particle optics (11 atoms, 324 k-points, 113 empty bands, k·p interpolation between the k-points): 59 min on 4 vCPUs (AMD EPYC)."]}}